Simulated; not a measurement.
{"formula": "Mg3PdGa", "space_group": "Pmmn", "property": "optical response and colour of a metal", "method": {"name": "r²SCAN", "program": "dft", "known_error": "In our tests on 21 metals, its reflectance near 633 nm missed the measured one by 4 percentage points in the median, but by 19 to 28 in copper, TiN and AuAl₂, and in an earlier test by 38 in VN."}, "notes": ["The spectrum is that of independent particles, without local fields or spin–orbit coupling. The free electrons' damping isn't calculated, but taken as 0.1 eV. The transitions between bands are smeared by 0.1 eV, and their lifetimes, which would smooth peaks and dips, are left out.", "A reflectance is a flat surface's at normal incidence, and the colour is that of its mirror reflection in daylight. They and ε are means over polarisations. The film is free-standing and has that mean ε, and the sunlight is AM1.5G. The sphere is far smaller than the wavelength, and a value for a range is a mean over photon energy.", "The lowest plasmon is taken as the first energy at which ε₁ rises through zero with an ε₂ under 2, or under 5 if that zero is sharp. The strongest peak of energy loss can lie far higher. Over 8 eV ε₁ often grazes zero, so the plasmon can be many eV wide, and another zero could have counted. Its energy hasn't been tested against measurement."], "structure": {"origin_choice": 2, "cell": {"a": 4.435, "b": 7.75, "c": 5.449}, "sites": [["Mg", "2a", 0.25, 0.25, 0.2449], ["Mg", "4e", 0.25, 0.0562, 0.7306], ["Pd", "2b", 0.25, 0.75, 0.4942], ["Ga", "2b", 0.25, 0.75, 0.0348]], "relaxed_in": "r²SCAN", "starting_structure": "a calculated one from the Alexandria database"}, "values": {"unscreened_plasma_energy_of_free_electrons_eV": 6.16, "least_unscreened_plasma_energy_over_polarisations_eV": 5.86, "polarisation_of_plasmon_and_onset": "along a", "lowest_plasmon_eV": 12.14, "interband_onset_eV": null, "reflectance_percent": {"450 nm": 74, "550 nm": 70, "633 nm": 69, "650 nm": 69}, "permittivity_at_633_nm": {"ε1": -16, "ε2": 24}, "interband_ε2": {"0.5 eV": 29, "0.75 eV": 26, "1 eV": 26, "1.25 eV": 25, "1.5 eV": 31, "2 eV": 22, "3 eV": 7.5, "5 eV": 3.2}, "plasmonic_quality_−ε1/ε2_at_633_nm": 0.67, "colour_CIELAB": {"L*": 87, "a*": 0, "b*": -2, "C*": 2}, "sunlight_absorbed_by_an_opaque_piece_percent": 28, "daylight_through_a_10_nm_film_percent": 20, "width_of_hyperbolic_range_eV": 0.0, "absorption_of_a_small_sphere_in_water_um2_per_um3": {"400 to 700 nm": 13, "700 to 1350 nm": 4.3}, "mean_interband_ε2_from_800_to_2500_nm": 27}, "ground_state": {"method": "r²SCAN", "program": "dft", "energy_above_hull_meV_per_atom": 27, "magnetic_order": "none"}, "notes_on_the_results": {"notes": ["The free electrons' plasma energy is 6.16 eV (6.6 along a, 5.9 along b and 6.0 along c). The plasmon is given for light polarised along a, where the crystal conducts best. With the transitions between bands, the lowest plasmon lies at 12.14 eV, where that polarisation's ε₁ rises through zero and ε₂, with the free electrons' part, is 0.64.", "Up to 8 eV, the mean ε₂ of the transitions between bands has a local peak of 34 at 1.6 eV. For light polarised along a, the ε₂ of the transitions between bands is already over 1 at 0.3 eV, the lowest energy that is looked at, so no onset is given. A clear window, in which it stays under 1 just above the plasmon, is looked for only where the plasmon lies under 5 eV.", "At 633 nm, by axis, ε is −7.6 + 17i along a, −11 + 26i along b and −28 + 28i along c. Depending on the polarisation, it reflects 61% along a, 67% along b and 79% along c, a contrast of 18 points.", "The absorption of a small sphere of it in water has no strong, clear peak between 0.5 and 5 eV, but rises to 160 μm² per μm³ by 5 eV. The sphere's plasmon needs ε₁ near −3.5 and a small ε₂.", "From 1.28 eV to 1.51 eV, ε₁ is negative for one polarisation and positive for another. But to count as hyperbolic it has to be larger in size than ε₂ in both, and no such range is 0.05 eV wide. Within that stretch it comes nearest at 1.44 eV, where ε is −13 + 20i along a, −5.4 + 20i along b and 2.7 + 46i along c."]}, "run_times": {"this_property": ["r²SCAN single point with independent-particle optics (10 atoms, 300 k-points, 75-point k-mesh for the optics, 129 bands, k·p interpolation between the k-points): 89 s on 4 vCPUs (AMD EPYC)."]}}